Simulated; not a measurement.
{"formula": "ZnS", "space_group": "F-43m", "property": "point defect", "of": {"defect": "Al on Zn's site"}, "method": {"name": "HSE06 supercell at one k-point, with the atoms relaxed from where r²SCAN left them after a search in PBEsol, and corrected for its size, with r²SCAN's changes of energy in a larger supercell of 128 atoms", "program": "VASP 6.6.1, with our DFT code for the band gap and the permittivities, and pydefect 0.10.1 for the correction", "known_error": "Twenty donors' levels were 0.13 eV from measured ones on average, but the eight deeper than 0.1 eV were 0.3 off and the worst 1.2; those tests had no larger supercell and no relaxation in the hybrid."}, "notes": ["Charges from +1 to −1 were calculated, in a supercell of 54 atoms whose images lie 11.4 Å apart. There, at one mean-value k-point, away from Γ, VASP relaxed ten defect structures with PBEsol, and then, with r²SCAN, the best at each charge that the defect held. A relaxation stops, often at its first step in the second functional, once it is predicted to gain under 4 meV more in the first or 8 meV in the second, and that gain is counted. One that runs out of steps may have up to 50 meV left. The size correction (after Kumagai and Oba) uses a static permittivity of 8.5.", "A DX centre isn't ruled out, since the search has missed that deep state of charge −1 in other such donors. Only the nearest neighbours are listed, so longer bonds may be left out.", "The remaining notes are on the crystal's structure and ground state.", "The gap in r²SCAN is typically 20 to 30% too narrow, by our tests."], "caution": "Some of these results are doubtful; see the notes after them.", "structure": {"cell": {"a": 5.39}, "sites": [["Zn", "4a", 0, 0, 0], ["S", "4c", 0.25, 0.25, 0.25]], "relaxed_in": "r²SCAN", "starting_structure": "a measured one from the Crystallography Open Database"}, "values": {"host_band_gap_eV": 3.37, "stable_charges": [1, 0], "further_charges_may_be_stable": true, "transition_levels": [{"charges": "+1/0", "above_valence_band_eV": 3.33, "below_conduction_band_eV": 0.04, "kind": "shallow donor"}]}, "measured": ["Measured on ZnS (zinc blende, F-43m): defect level below the conduction band 0.18 eV (single crystal, for Al, donor, heavily doped, carrier density vs temperature)."], "ground_state": {"method": "r²SCAN", "program": "our DFT code", "energy_above_hull_meV_per_atom": 0, "magnetic_order": "none"}, "notes_on_the_results": {"notes": ["VASP then relaxed the perfect cell and three of the defect's structures in HSE06, on the same lattice. The perfect cell's atoms hardly moved. The valence-band top is the perfect cell's highest level, moved by r²SCAN's step from its k-point to the true top, and the gap of 3.4 eV is HSE06's by our DFT code.", "With r²SCAN, VASP also relaxed the states that are stable or nearly so in a larger supercell, of 128 atoms whose images lie 15.2 Å apart, and corrected them likewise. That changed their energies by −0.01 eV at +1. HSE06 wasn't run in that cell, and its energies at those charges are given the same changes.", "As the Fermi level rises through the gap, the defect's charge goes from +1 to 0. (+1/0) is shallow: no deeper state of its electron was found, and a hydrogen-like model with a calculated band mass of 0.2 free-electron masses binds it by roughly 0.038 eV. No negative state was found to be stable in the gap (though the crossing (+1/−1) lies only 0.43 eV inside the conduction band).", "Counting from the valence-band top, the study from r²SCAN's energies, in the same gap, has (+1/0) shallow, about 0.038 eV from the conduction-band bottom by a hydrogen-like model.", "At a charge of +1, it has 4 S at 2.27 Å, where Zn had 4 S at 2.33 Å.", "The defect's own relaxation in HSE06 gained 0.00 eV at +1, 0.01 eV at 0 and 0.01 eV at −1.", "A shallow level's depth isn't the hybrid's own, since the model takes its mass and permittivity from the study in r²SCAN. HSE06 often makes so wide a gap too narrow, by a few tenths of an eV or, in the widest, by over 2 eV, so levels may lie further from one edge or both than is given, and one just inside the true gap may be missed."]}, "run_times": {"this_property": ["Our DFT code, r²SCAN single point (2 atoms, 6×6×6 k-mesh): 4 s on 4 vCPUs (AMD EPYC).", "Our DFT code, HSE06 single point (2 atoms, 6×6×6 k-mesh): 4 s on 16 vCPUs (AMD EPYC).", "Our DFT code, r²SCAN single point with band energies (2 atoms, 432 k-points, bands at 4 k-points): 3 s on 4 vCPUs (AMD EPYC).", "Our DFT code, r²SCAN DFPT Γ-point phonons, permittivity and Born charges with their ground state (2 atoms, 7×7×7 k-mesh, 7×7×7 k-mesh for the density and further k-points of its own for the field's response): 7 s on 4 vCPUs (AMD EPYC).", "pydefect, finite-size charge corrections, 15 runs: 2 to 3 s each on 4 vCPUs, summing to 35 s.", "Its runs, timed or not, include those on the perfect crystal, and the semilocal search for the defect's structures."]}}